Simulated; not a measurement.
{"formula": "CsAcMnTe3", "space_group": "P2_1/m", "property": "band gap", "method": {"name": "HSE06, without phonons or spin–orbit coupling, but for the values that name the coupling", "program": "dft", "known_error": "In our tests on eight chalcogenides of divalent manganese, HSE06 missed the measured gap by 0.3 eV on average, and was about 1 eV too narrow in the one oxide."}, "notes": ["That is with the moments along c, and is only an estimate, since a magnet's band edges may be other states in the two methods.", "Coordinates of k are in the reciprocal axes of the conventional cell.", "The remaining notes are on the crystal's structure and ground state.", "r²SCAN+rVV10 can choose the wrong magnetic order, or give one to a crystal that really has none."], "structure": {"cell": {"a": 10.539, "b": 4.7, "c": 10.764, "beta": 106.52}, "sites": [["Cs", "2e", 0.2014, 0.25, 0.2375], ["Mn", "2e", 0.0771, 0.25, 0.5998], ["Ac", "2e", 0.6716, 0.25, 0.1431], ["Te", "2e", 0.1053, 0.25, 0.8569], ["Te", "2e", 0.5375, 0.25, 0.827], ["Te", "2e", 0.8148, 0.25, 0.4712]], "relaxed_in": "r²SCAN+rVV10", "starting_structure": "a calculated one from the Alexandria database"}, "values": {"band_gap_eV": 2.46, "gap_type": "indirect", "valence_top_at": "Γ", "conduction_bottom_at": "zone-boundary point k = (0, 0.5, 0)", "least_direct_gap_eV": 2.54, "least_direct_gap_at": "Γ", "band_gap_with_spin_orbit_eV": 2.29}, "ground_state": {"method": "r²SCAN+rVV10", "program": "dft", "energy_above_hull_meV_per_atom": 43, "band_gap_eV": 1.81, "band_gap_with_spin_orbit_eV": 1.64, "magnetic_order": "antiferromagnetic"}, "notes_on_the_results": {"notes": ["The gap with spin–orbit coupling is HSE06's, less the 0.17 eV that the coupling takes from the gap in r²SCAN+rVV10 on this structure."]}, "run_times": {"this_property": ["HSE06 single point with band energies (12 atoms, 12 k-points, bands at 4 k-points, spin-polarised): 34 s on 32 vCPUs (AMD EPYC)."]}}